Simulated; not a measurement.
{"formula": "W2RhIr5", "space_group": "Amm2", "property": "plasma frequency and Fermi velocity", "method": {"name": "r²SCAN", "program": "The DFT code and BoltzTraP2 26.3.1", "known_error": "In our tests on 28 metals, its plasma frequencies missed the measured ones by 13% in the median and were mostly too high, most of all in the magnets Fe and FeSn, at 1.7 and 2.6 times the measured."}, "notes": ["BoltzTraP2 interpolated the bands from 2031 irreducible k-points. The sums over the Fermi surface are at 300 K, without spin–orbit coupling. The plasma frequency is Drude's, unscreened. All electrons are taken to have one mean free path λ, which isn't calculated. Correlations that make electrons heavier are left out."], "values": {"plasma_frequency_eV": 4.66, "rms_fermi_velocity_1e5_m_per_s": 4.71, "resistivity_times_mean_free_path_1e-16_ohm_m2": 11.4, "lowest_plasma_frequency_eV": 4.49, "highest_plasma_frequency_eV": 4.78, "resistivity_times_mean_free_path_along_best_axis_1e-16_ohm_m2": 10.8, "resistivity_times_mean_free_path_along_worst_axis_1e-16_ohm_m2": 12.4}, "structure": {"cell": {"a": 4.389, "b": 5.504, "c": 9.52}, "sites": [["W", "2a", 0, 0, 0], ["W", "2b", 0.5, 0, 0.3325], ["Rh", "2a", 0, 0, 0.4986], ["Ir", "2b", 0.5, 0, 0.8312], ["Ir", "4d", 0, 0.2489, 0.7493], ["Ir", "4e", 0.5, 0.249, 0.5818]], "relaxed_in": "r²SCAN", "starting_structure": "a calculated one from the Open Quantum Materials Database"}, "ground_state": {"method": "r²SCAN", "program": "dft", "energy_above_hull_meV_per_atom": 0, "magnetic_order": "none"}, "notes_on_the_results": {"notes": ["The plasma frequency is 4.78 eV along c, 4.71 along a and 4.49 along b, with a root mean square of 4.66. On their own k-mesh, these sums have 0.54 states per eV and atom at the Fermi level.", "The resistivity times λ is 10.8 × 10⁻¹⁶ Ω m² along c, 11.0 along a and 12.4 along b, with a harmonic mean of 11.4."]}, "run_times": {"this_property": ["r²SCAN single point with band energies (8 atoms, 360 k-points, bands at 120 k-points): 25 s on 4 vCPUs (AMD EPYC).", "r²SCAN single point with band energies, 7 runs (8 atoms, 360 k-points): from 14 s (bands at 301 k-points) to 33 s (bands at 1,015 k-points) on 16 vCPUs (AMD EPYC), summing to 2.6 min.", "BoltzTraP2, band interpolation and Boltzmann transport, 4 runs (8 atoms): from 7 s (7 bands, 120 irreducible k-points) to 22 s (8 bands, 2,031 irreducible k-points) on 4 vCPUs (Intel Xeon), summing to 44 s.", "Together these used 47 vCPU-minutes."]}}